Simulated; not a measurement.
{"formula": "Ca2RhSbO6", "space_group": "P2_1/c", "property": "infrared spectrum", "method": {"name": "r²SCAN, from the harmonic vibrations at Γ and the Born charges", "program": "dft", "known_error": "In our tests of r²SCAN on 200 measured infrared and Raman lines of 41 crystals, half of the frequencies were within 1.6% and nine in ten within 7%, soft ones worst, but no intensity was compared with a measurement."}, "notes": ["By symmetry, the optical modes are 12Ag + 12Bg, seen in Raman spectra alone; and 17Au + 16Bu, seen in infrared spectra alone.", "Only a few kinds of bond are examined in naming a mode's motion, so it may also stretch others.", "The lines are at their harmonic, transverse frequencies. Stability away from Γ wasn't calculated. Intensities are areas, averaged over directions and for a mole of the formula as it's written. A relative one has the largest as 100, and is null where symmetry forbids the line. Brackets give the direction of the field that is absorbed. Only the main shares of the kinetic energy are given.", "The values leave out spin–orbit coupling.", "The remaining notes are on the crystal's structure and ground state.", "In our tests on compounds of Rh, Ir, Pd, Pt or Au with oxygen or a halogen, the gap in r²SCAN was typically 30 to 50% narrower than HSE06's, which may itself be too wide."], "caution": "Some of these results are doubtful; see the notes after them.", "structure": {"cell": {"a": 5.426, "b": 5.597, "c": 9.377, "beta": 124.48}, "sites": [["Ca", "4e", 0.2317, 0.0582, 0.7482], ["Rh", "2a", 0, 0, 0], ["Sb", "2d", 0.5, 0, 0.5], ["O", "4e", 0.1517, 0.1952, 0.4496], ["O", "4e", 0.2524, 0.7076, 0.445], ["O", "4e", 0.3572, 0.0344, 0.2539]], "relaxed_in": "r²SCAN", "starting_structure": "a calculated one from the Alexandria database"}, "values": {"infrared_active_lines": 33, "strongest_line_cm-1": 586, "its_intensity_km_per_mol": 1288, "total_intensity_km_per_mol": 7815, "highest_polar_longitudinal_frequency_cm-1": 701, "lines": [{"frequency_cm-1": 104, "symmetry": "Au (∥ b)", "relative_intensity": 0, "raman_active": false, "kinetic_energy": "Sb 36%, O 27%, Ca 22%"}, {"frequency_cm-1": 133, "symmetry": "Bu (⊥ b)", "relative_intensity": 2, "raman_active": false, "kinetic_energy": "Sb 48%, O 24%, Rh 20%"}, {"frequency_cm-1": 156, "symmetry": "Au (∥ b)", "relative_intensity": 1, "raman_active": false, "kinetic_energy": "Ca 58%, Sb 18%"}, {"frequency_cm-1": 161, "symmetry": "Bg", "relative_intensity": null, "raman_active": true, "kinetic_energy": "O 66%, Ca 34%"}, {"frequency_cm-1": 168, "symmetry": "Bu (⊥ b)", "relative_intensity": 6, "raman_active": false, "kinetic_energy": "Ca 43%, Rh 25%, O 21%"}, {"frequency_cm-1": 170, "symmetry": "Ag", "relative_intensity": null, "raman_active": true, "kinetic_energy": "O 68%, Ca 32%"}, {"frequency_cm-1": 176, "symmetry": "Ag", "relative_intensity": null, "raman_active": true, "kinetic_energy": "Ca 67%, O 33%"}, {"frequency_cm-1": 179, "symmetry": "Au (∥ b)", "relative_intensity": 0, "raman_active": false, "kinetic_energy": "Sb 52%, Rh 35%"}, {"frequency_cm-1": 188, "symmetry": "Au (∥ b)", "relative_intensity": 0, "raman_active": false, "kinetic_energy": "Ca 59%, Rh 32%"}, {"frequency_cm-1": 189, "symmetry": "Bg", "relative_intensity": null, "raman_active": true, "kinetic_energy": "Ca 63%, O 37%"}, {"frequency_cm-1": 192, "symmetry": "Ag", "relative_intensity": null, "raman_active": true, "kinetic_energy": "Ca 81%, O 19%"}, {"frequency_cm-1": 192, "symmetry": "Bu (⊥ b)", "relative_intensity": 21, "raman_active": false, "kinetic_energy": "Ca 60%, Rh 20%"}, {"frequency_cm-1": 209, "symmetry": "Bu (⊥ b)", "relative_intensity": 21, "raman_active": false, "kinetic_energy": "Ca 62%, O 22%"}, {"frequency_cm-1": 214, "symmetry": "Au (∥ b)", "relative_intensity": 5, "raman_active": false, "kinetic_energy": "Rh 39%, O 30%, Sb 17%"}, {"frequency_cm-1": 231, "symmetry": "Au (∥ b)", "relative_intensity": 2, "raman_active": false, "kinetic_energy": "Ca 42%, Rh 30%, O 16%"}, {"frequency_cm-1": 233, "symmetry": "Bg", "relative_intensity": null, "raman_active": true, "kinetic_energy": "O 54%, Ca 46%"}, {"frequency_cm-1": 235, "symmetry": "Bg", "relative_intensity": null, "raman_active": true, "kinetic_energy": "Ca 57%, O 43%"}, {"frequency_cm-1": 235, "symmetry": "Au (∥ b)", "relative_intensity": 0, "raman_active": false, "kinetic_energy": "O 74%"}, {"frequency_cm-1": 260, "symmetry": "Bu (⊥ b)", "relative_intensity": 10, "raman_active": false, "kinetic_energy": "O 70%, Rh 22%"}, {"frequency_cm-1": 261, "symmetry": "Ag", "relative_intensity": null, "raman_active": true, "kinetic_energy": "Ca 56%, O 44%"}, {"frequency_cm-1": 267, "symmetry": "Bg", "relative_intensity": null, "raman_active": true, "kinetic_energy": "Ca 68%, O 32%"}, {"frequency_cm-1": 268, "symmetry": "Bu (⊥ b)", "relative_intensity": 16, "raman_active": false, "kinetic_energy": "O 48%, Rh 35%, Sb 15%"}, {"frequency_cm-1": 279, "symmetry": "Ag", "relative_intensity": null, "raman_active": true, "kinetic_energy": "O 55%, Ca 45%"}, {"frequency_cm-1": 281, "symmetry": "Au (∥ b)", "relative_intensity": 1, "raman_active": false, "kinetic_energy": "O 57%, Rh 24%"}, {"frequency_cm-1": 281, "symmetry": "Bu (⊥ b)", "relative_intensity": 7, "raman_active": false, "kinetic_energy": "Sb 45%, Rh 36%"}, {"frequency_cm-1": 287, "symmetry": "Bu (⊥ b)", "relative_intensity": 6, "raman_active": false, "kinetic_energy": "Sb 40%, Rh 32%, O 17%"}, {"frequency_cm-1": 291, "symmetry": "Au (∥ b)", "relative_intensity": 2, "raman_active": false, "kinetic_energy": "Sb 43%, O 30%, Rh 20%"}, {"frequency_cm-1": 304, "symmetry": "Ag", "relative_intensity": null, "raman_active": true, "kinetic_energy": "O 95%"}, {"frequency_cm-1": 326, "symmetry": "Au (∥ b)", "relative_intensity": 12, "raman_active": false, "kinetic_energy": "Ca 46%, Sb 22%, O 17%"}, {"frequency_cm-1": 327, "symmetry": "Bu (⊥ b)", "relative_intensity": 2, "raman_active": false, "kinetic_energy": "Ca 45%, O 28%, Sb 21%"}, {"frequency_cm-1": 346, "symmetry": "Au (∥ b)", "relative_intensity": 63, "raman_active": false, "kinetic_energy": "O 73%"}, {"frequency_cm-1": 367, "symmetry": "Bg", "relative_intensity": null, "raman_active": true, "kinetic_energy": "O 93%"}, {"frequency_cm-1": 381, "symmetry": "Ag", "relative_intensity": null, "raman_active": true, "kinetic_energy": "O 88%"}, {"frequency_cm-1": 382, "symmetry": "Bu (⊥ b)", "relative_intensity": 2, "raman_active": false, "kinetic_energy": "O 63%, Sb 18%"}, {"frequency_cm-1": 395, "symmetry": "Bg", "relative_intensity": null, "raman_active": true, "kinetic_energy": "O 83%, Ca 17%"}, {"frequency_cm-1": 426, "symmetry": "Au (∥ b)", "relative_intensity": 0, "raman_active": false, "kinetic_energy": "O 83%"}, {"frequency_cm-1": 436, "symmetry": "Bg", "relative_intensity": null, "raman_active": true, "kinetic_energy": "O 94%"}, {"frequency_cm-1": 443, "symmetry": "Bu (⊥ b)", "relative_intensity": 54, "raman_active": false, "kinetic_energy": "O 85%"}, {"frequency_cm-1": 447, "symmetry": "Bu (⊥ b)", "relative_intensity": 28, "raman_active": false, "kinetic_energy": "O 90%"}, {"frequency_cm-1": 452, "symmetry": "Ag", "relative_intensity": null, "raman_active": true, "kinetic_energy": "O 99%"}, {"frequency_cm-1": 453, "symmetry": "Au (∥ b)", "relative_intensity": 0, "raman_active": false, "kinetic_energy": "O 83%"}, {"frequency_cm-1": 455, "symmetry": "Bu (⊥ b)", "relative_intensity": 73, "raman_active": false, "kinetic_energy": "O 83%"}, {"frequency_cm-1": 458, "symmetry": "Ag", "relative_intensity": null, "raman_active": true, "kinetic_energy": "O 98%"}, {"frequency_cm-1": 484, "symmetry": "Bg", "relative_intensity": null, "raman_active": true, "kinetic_energy": "O 98%"}, {"frequency_cm-1": 502, "symmetry": "Au (∥ b)", "relative_intensity": 19, "raman_active": false, "kinetic_energy": "O 80%"}, {"frequency_cm-1": 579, "symmetry": "Bu (⊥ b)", "relative_intensity": 0, "raman_active": false, "kinetic_energy": "O 93%", "motion": "stretches Sb–O and Rh–O"}, {"frequency_cm-1": 586, "symmetry": "Au (∥ b)", "relative_intensity": 100, "raman_active": false, "kinetic_energy": "O 93%", "motion": "stretches Sb–O and Rh–O"}, {"frequency_cm-1": 603, "symmetry": "Au (∥ b)", "relative_intensity": 3, "raman_active": false, "kinetic_energy": "O 92%", "motion": "stretches Sb–O and Rh–O"}, {"frequency_cm-1": 609, "symmetry": "Bu (⊥ b)", "relative_intensity": 83, "raman_active": false, "kinetic_energy": "O 93%", "motion": "stretches Sb–O and Rh–O"}, {"frequency_cm-1": 614, "symmetry": "Au (∥ b)", "relative_intensity": 1, "raman_active": false, "kinetic_energy": "O 94%", "motion": "stretches Rh–O and Sb–O"}, {"frequency_cm-1": 616, "symmetry": "Bu (⊥ b)", "relative_intensity": 64, "raman_active": false, "kinetic_energy": "O 95%", "motion": "stretches Sb–O and Rh–O"}, {"frequency_cm-1": 620, "symmetry": "Bg", "relative_intensity": null, "raman_active": true, "kinetic_energy": "O 100%", "motion": "stretches Rh–O and Sb–O"}, {"frequency_cm-1": 620, "symmetry": "Ag", "relative_intensity": null, "raman_active": true, "kinetic_energy": "O 100%", "motion": "stretches Rh–O and Sb–O"}, {"frequency_cm-1": 628, "symmetry": "Ag", "relative_intensity": null, "raman_active": true, "kinetic_energy": "O 100%", "motion": "stretches Rh–O and Sb–O"}, {"frequency_cm-1": 673, "symmetry": "Bg", "relative_intensity": null, "raman_active": true, "kinetic_energy": "O 99%", "motion": "stretches Rh–O and Sb–O"}, {"frequency_cm-1": 698, "symmetry": "Bg", "relative_intensity": null, "raman_active": true, "kinetic_energy": "O 100%", "motion": "stretches Sb–O and Rh–O"}, {"frequency_cm-1": 699, "symmetry": "Ag", "relative_intensity": null, "raman_active": true, "kinetic_energy": "O 100%", "motion": "stretches Sb–O and Rh–O"}]}, "ground_state": {"method": "r²SCAN", "program": "dft", "energy_above_hull_meV_per_atom": 26, "magnetic_order": "none"}, "notes_on_the_results": {"notes": ["The second strongest line, at 609 cm⁻¹, is 83% as strong as the strongest, so a small error could make them change places.", "The Born charges, as means over directions and each element's atoms, are 2.49 for Ca, 2.44 for Rh, 5.59 for Sb and −2.17 for O. A line's dipole needn't follow from the mean Born charges, since their principal values run from −3.40 to −1.42 for O."]}, "run_times": {"this_property": ["r²SCAN DFPT Γ-point phonons, permittivity and Born charges with their ground state (20 atoms, 96 k-points, further k-points of its own for the field's response): 78 s on 16 vCPUs (AMD EPYC)."]}}